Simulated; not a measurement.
{"formula": "C8H2Ni2O6", "space_group": "R3m", "property": "Bader charges", "method": {"name": "r²SCAN+rVV10, with Bader's analysis of the density", "program": "our DFT code", "known_error": "In our tests on over 100 crystals, our DFT code's and VASP's mean charges of an element differed by 0.01 e in the median, and by about 0.3 e at most, in perchlorates, where our DFT code's match a calculation with all the electrons."}, "notes": ["Sites are numbered by element in the order of the structure's list, and are given only where an element's atoms differ by 0.05 e or more.", "A Bader charge is not an oxidation state: in a salt it's usually smaller, and in an alloy it also counts how the atoms share the space.", "Our own script averages the atoms' charges, and gives any maximum of the density on a bond between two like atoms of a non-metal or metalloid to those atoms.", "The remaining notes are on the crystal's structure and ground state.", "Without a U, the gap in r²SCAN+rVV10 of a compound with moments on an open d shell can be several times too narrow.", "r²SCAN+rVV10 can choose the wrong magnetic order, or give one to a crystal that really has none."], "caution": "The crystal's structure or ground state is in some doubt; see the notes after the results.", "values": {"mean_charges_e": {"Ni": 1.35, "H": 0.1, "C": 0.57, "O": -1.24}, "charges_of_unlike_sites_e": {"C1": -0.02, "C2": -0.01, "C3": 0.68, "C4": -0.02, "C5": 1.62}, "mean_basin_volumes_Å3": {"Ni": 10.9, "H": 6.2, "C": 9.0, "O": 14.3}}, "structure": {"cell": {"a": 25.763, "c": 6.704}, "sites": [["Ni", "18c", 0.0078, 0.2971, 0], ["H", "9b", 0.1429, 0.8571, 0.2592], ["H", "9b", 0.1746, 0.8254, 0.9619], ["C", "9b", 0.1497, 0.8503, 0.4138], ["C", "9b", 0.1671, 0.8329, 0.8083], ["C", "18c", 0.0059, 0.4551, 0.3778], ["C", "18c", 0.0245, 0.4649, 0.1729], ["C", "18c", 0.0305, 0.4223, 0.0457], ["O", "18c", 0.0125, 0.3694, 0.1156], ["O", "18c", 0.0521, 0.2821, 0.2051], ["O", "18c", 0.0791, 0.3409, 0.8078]], "relaxed_in": "r²SCAN+rVV10", "starting_structure": "a measured one from the Crystallography Open Database"}, "ground_state": {"method": "r²SCAN+rVV10", "program": "our DFT code", "energy_above_hull_meV_per_atom": 265, "magnetic_order": "antiferromagnetic", "kind_of_order_is_decided_in_this_method": false}, "notes_on_the_results": {"notes": ["The basins leave out 55% of the cell, where the density is under 0.001 electrons per bohr³.", "The remaining notes are on the crystal's structure and ground state.", "The magnetic order is undecided, since the lowest states are too close to rank with confidence.", "The gap depends on the order: in r²SCAN+rVV10 and on the same k-points, another state, with a net moment of 2.0 μB per formula unit, has a gap that is 0.12 eV narrower."]}, "run_times": {"this_property": ["Our DFT code, r²SCAN+rVV10 single point with Bader charges (54 atoms, 54 k-points, spin-polarised): 3.8 min on 16 vCPUs (AMD EPYC)."]}}